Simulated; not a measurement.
{"series": "Crystals of MBr3", "what_changes": "the metal M, or the crystal's form", "about": "These values are gathered from the members' own records, and the series may have further members that aren't given here. A pair of members is compared in the methods that have both. The methods disagree on it if two put it in opposite orders, each by more than any stated margin, and it's otherwise too close to tell if one is within that margin. Signs are counted likewise. A percentage is null where the mean size is within the margin. Agreement between methods doesn't show that they're right.", "quantities": [{"quantity": "the static energy of sublimation, in kJ/mol", "methods_and_checks": ["Plane-wave PAW DFT in VASP 6.6.1, at 520 eV, without spin–orbit coupling. rev-vdW-DF2 relaxed the crystal, with its cell and in its starting symmetry unless a mode at Γ proved clearly unstable, and the free molecule. r²SCAN-D4, r²SCAN+rVV10 and, in all but the dearest crystals, PBE0-D4 are single points on those structures. The compound is taken to stay this crystal and to evaporate whole: melting, other crystal forms, the loss of a ligand and decomposition weren't calculated, so a value doesn't show that it can be sublimed. In a check against measurements, rev-vdW-DF2 met our marks for enthalpies and temperatures, but missed our mark for changes between like compounds. They're mostly halides, carbonyls, cyclopentadienyls and β-diketonates, with no amide or alkoxide. Some vibrations, single points and gases' shapes were redone after its first scores. On 69 measured crystals the enthalpy's mean error was 13% in rev-vdW-DF2, 13% in r²SCAN-D4, 19% in r²SCAN+rVV10 and 11% in PBE0-D4, with biases of +8%, +3%, +17% and +3%. Part of that is the measurements', as two of one compound differ by 13% on average, in the 39 that have several. In rev-vdW-DF2 the change between 92 like pairs was off by 14 kJ/mol (81% of its mean size), with the right sign in 40 of the 53 changes of 10 kJ/mol or more. On 29, the kelvins at which a measured pressure is reached were off by 8%, 12%, 8% and 12%, in that order of methods, and the pressures by a mean 1.0, 1.6, 1.0 and 1.7 powers of ten. For the 16 metal-organics, hypothetical packings included, log10 of the calculated pressure over the measured one averaged +1.2, +1.9, +0.1 and +2.4, and 9 M(acac)3's entropies of sublimation were 12 to 20% too high, which r²SCAN+rVV10's high enthalpies offset. Hypothetical packings were off by 24% in 25 enthalpies and 15% in 6 temperatures, in rev-vdW-DF2. The worst temperature, ZrBr4's, was off by -44%."], "members": [{"member": "InBr3 in C2/m, COD 1539511", "note": "Its crystal is joined without end, and has no separate molecules. The series' name and static energies go by its monomer. The relaxed volume is unusually far from the measured one. A second DFT program, our DFT code, repeated 44 early crystals' static energies on the same structures. It differed by a mean 1.5% in r²SCAN+rVV10, but was always lower in rev-vdW-DF2: by 4 to 7% for compounds with carbon, and by up to 18% for halides.", "rev-vdW-DF2": 139.5, "r²SCAN-D4": 141.2, "r²SCAN+rVV10": 154.6, "PBE0-D4": 150.1}, {"member": "BiBr3 in C2/m, COD 8103606", "note": "Its crystal is joined without end, and has no separate molecules. The series' name and static energies go by its monomer. A second DFT program, our DFT code, repeated 44 early crystals' static energies on the same structures. It differed by a mean 1.5% in r²SCAN+rVV10, but was always lower in rev-vdW-DF2: by 4 to 7% for compounds with carbon, and by up to 18% for halides.", "rev-vdW-DF2": 137.3, "r²SCAN-D4": 125.9, "r²SCAN+rVV10": 136.1, "PBE0-D4": 141.0}, {"member": "BiBr3 in P2_1/c, COD 8103605", "note": "In the relaxed crystal Bi–Br is over 4% from the measured length, so the spin, the functional or the measured structure may be wrong. In the gas Bi–Br is over 6% from the crystal's length, so the molecule's own bonding changes as it leaves. A second DFT program, our DFT code, repeated 44 early crystals' static energies on the same structures. It differed by a mean 1.5% in r²SCAN+rVV10, but was always lower in rev-vdW-DF2: by 4 to 7% for compounds with carbon, and by up to 18% for halides.", "rev-vdW-DF2": 130.5, "r²SCAN-D4": 115.3, "r²SCAN+rVV10": 129.3, "PBE0-D4": 135.4}], "agreement": {"margin": 2.0, "all methods": {"on_each_member's_sign": {"agree": 3, "disagree": 0}, "on_each_pair's_order": {"agree": 3, "disagree": 0}}, "r²SCAN-D4 against rev-vdW-DF2": {"on_each_member's_sign": {"agree": 3, "disagree": 0}, "on_each_pair's_order": {"agree": 3, "disagree": 0}, "mean_difference": -8.3, "mean_absolute_difference_as_percent_of_the_mean_size": 6.9, "mean_absolute_difference_in_changes_between_members_as_percent_of_their_mean_size": 187.8}, "r²SCAN+rVV10 against rev-vdW-DF2": {"on_each_member's_sign": {"agree": 3, "disagree": 0}, "on_each_pair's_order": {"agree": 3, "disagree": 0}, "mean_difference": 4.23, "mean_absolute_difference_as_percent_of_the_mean_size": 4.3, "mean_absolute_difference_in_changes_between_members_as_percent_of_their_mean_size": 181.1}, "PBE0-D4 against rev-vdW-DF2": {"on_each_member's_sign": {"agree": 3, "disagree": 0}, "on_each_pair's_order": {"agree": 3, "disagree": 0}, "mean_difference": 6.4, "mean_absolute_difference_as_percent_of_the_mean_size": 4.7, "mean_absolute_difference_in_changes_between_members_as_percent_of_their_mean_size": 76.7}}}, {"quantity": "the temperature at which the crystal's vapour pressure is 133 Pa, in K", "methods_and_checks": ["Plane-wave PAW DFT in VASP 6.6.1, at 520 eV, without spin–orbit coupling. rev-vdW-DF2 relaxed the crystal, with its cell and in its starting symmetry unless a mode at Γ proved clearly unstable, and the free molecule. r²SCAN-D4, r²SCAN+rVV10 and, in all but the dearest crystals, PBE0-D4 are single points on those structures. The compound is taken to stay this crystal and to evaporate whole: melting, other crystal forms, the loss of a ligand and decomposition weren't calculated, so a value doesn't show that it can be sublimed. Every method shares rev-vdW-DF2's harmonic vibrations. The crystal has no thermal expansion or disorder, which overstates the entropy of sublimation and the pressure. The gas is ideal, with one conformer and any mirror image. Above its melting point the real pressure is the liquid's, which is lower. In a check against measurements, rev-vdW-DF2 met our marks for enthalpies and temperatures, but missed our mark for changes between like compounds. They're mostly halides, carbonyls, cyclopentadienyls and β-diketonates, with no amide or alkoxide. Some vibrations, single points and gases' shapes were redone after its first scores. On 69 measured crystals the enthalpy's mean error was 13% in rev-vdW-DF2, 13% in r²SCAN-D4, 19% in r²SCAN+rVV10 and 11% in PBE0-D4, with biases of +8%, +3%, +17% and +3%. Part of that is the measurements', as two of one compound differ by 13% on average, in the 39 that have several. In rev-vdW-DF2 the change between 92 like pairs was off by 14 kJ/mol (81% of its mean size), with the right sign in 40 of the 53 changes of 10 kJ/mol or more. On 29, the kelvins at which a measured pressure is reached were off by 8%, 12%, 8% and 12%, in that order of methods, and the pressures by a mean 1.0, 1.6, 1.0 and 1.7 powers of ten. For the 16 metal-organics, hypothetical packings included, log10 of the calculated pressure over the measured one averaged +1.2, +1.9, +0.1 and +2.4, and 9 M(acac)3's entropies of sublimation were 12 to 20% too high, which r²SCAN+rVV10's high enthalpies offset. Hypothetical packings were off by 24% in 25 enthalpies and 15% in 6 temperatures, in rev-vdW-DF2. The worst temperature, ZrBr4's, was off by -44%."], "members": [{"member": "InBr3 in C2/m, COD 1539511", "note": "Its crystal is joined without end, and has no separate molecules. The series' name and static energies go by its monomer. The relaxed volume is unusually far from the measured one. A second DFT program, our DFT code, repeated 44 early crystals' static energies on the same structures. It differed by a mean 1.5% in r²SCAN+rVV10, but was always lower in rev-vdW-DF2: by 4 to 7% for compounds with carbon, and by up to 18% for halides.", "rev-vdW-DF2": 535.0, "r²SCAN-D4": 524.0, "r²SCAN+rVV10": 590.0, "PBE0-D4": 576.0}, {"member": "BiBr3 in C2/m, COD 8103606", "note": "Its crystal is joined without end, and has no separate molecules. The series' name and static energies go by its monomer. A second DFT program, our DFT code, repeated 44 early crystals' static energies on the same structures. It differed by a mean 1.5% in r²SCAN+rVV10, but was always lower in rev-vdW-DF2: by 4 to 7% for compounds with carbon, and by up to 18% for halides.", "rev-vdW-DF2": 567.0, "r²SCAN-D4": 516.0, "r²SCAN+rVV10": 561.0, "PBE0-D4": 583.0}, {"member": "BiBr3 in P2_1/c, COD 8103605", "note": "In the relaxed crystal Bi–Br is over 4% from the measured length, so the spin, the functional or the measured structure may be wrong. In the gas Bi–Br is over 6% from the crystal's length, so the molecule's own bonding changes as it leaves. A second DFT program, our DFT code, repeated 44 early crystals' static energies on the same structures. It differed by a mean 1.5% in r²SCAN+rVV10, but was always lower in rev-vdW-DF2: by 4 to 7% for compounds with carbon, and by up to 18% for halides.", "rev-vdW-DF2": 513.0, "r²SCAN-D4": 449.0, "r²SCAN+rVV10": 508.0, "PBE0-D4": 534.0}], "agreement": {"margin": 5.0, "all methods": {"on_each_member's_sign": {"agree": 3, "disagree": 0}, "on_each_pair's_order": {"agree": 2, "disagree": 1}}, "r²SCAN-D4 against rev-vdW-DF2": {"on_each_member's_sign": {"agree": 3, "disagree": 0}, "on_each_pair's_order": {"agree": 2, "disagree": 1}, "mean_difference": -42.0, "mean_absolute_difference_as_percent_of_the_mean_size": 7.8, "mean_absolute_difference_in_changes_between_members_as_percent_of_their_mean_size": 98.1}, "r²SCAN+rVV10 against rev-vdW-DF2": {"on_each_member's_sign": {"agree": 3, "disagree": 0}, "on_each_pair's_order": {"agree": 2, "disagree": 1}, "mean_difference": 14.7, "mean_absolute_difference_as_percent_of_the_mean_size": 4.1, "mean_absolute_difference_in_changes_between_members_as_percent_of_their_mean_size": 113.0}, "PBE0-D4 against rev-vdW-DF2": {"on_each_member's_sign": {"agree": 3, "disagree": 0}, "on_each_pair's_order": {"agree": 3, "disagree": 0}, "mean_difference": 26.0, "mean_absolute_difference_as_percent_of_the_mean_size": 4.8, "mean_absolute_difference_in_changes_between_members_as_percent_of_their_mean_size": 46.3}}}]}